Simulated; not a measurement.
{"material": "Ag(111) on PtCoO₂(11−20) (delafossite structure)", "family": "metal films on metallic oxides", "design": {"metal": "Ag(111)", "substrate": "PtCoO2(11-20)"}, "interface": "Ag(111) on PtCoO₂(11−20) (delafossite structure)", "metal_structure": "fcc", "model": "A clean film on a clean face, at 0 K. It is strained to a common cell with at least six of its atoms to a layer, and never to a smaller one or a multiple of that, even where the two lattices match, so it usually meets the face at many different sites. The work of adhesion is the work to part them, or twice the metal's surface energy if that is less. The contact angle follows from it by the Young–Dupré equation.", "method": "r²SCAN+rVV10 with PAW at 450 eV, in the DFT code. The learned potential PET-MAD searched for the face's reconstruction and the film's placing, and DFT relaxed the lowest that it found, with the ceramic's lower half held and the film's outer layers rigid. There is no dipole correction. Each material's crystal and surface energy, and an insulator's band edges, were calculated once beforehand, and aren't among this design's timed runs.", "check_against_measurements": {"summary": "No measurement of wetting was found for these crystals, so the values are unchecked. On insulating oxides and halides, the same method's changes were 0.73 J/m² off, against 0.84 for predicting none.", "properties": {}}, "caution": "Some of these results are doubtful; see the notes after them.", "work_of_adhesion_J_per_m2": 1.81, "work_to_part_J_per_m2": 1.81, "work_to_part_before_sides_relax_J_per_m2": 2.02, "work_to_part_by_PET_MAD_J_per_m2": 1.34, "given_back_as_sides_relax_J_per_m2": {"film": 0.14, "ceramic": 0.07}, "contact_angle_degrees": 62, "metal_surface_energy_J_per_m2": 1.24, "ceramic_surface_energy_mean_of_both_faces_J_per_m2": 2.42, "first_layer_above_highest_ceramic_atom_angstrom": 2.17, "first_layer_to_nearest_ceramic_atom": {"Ag–Co": {"least_angstrom": 2.53, "mean_angstrom": 3.08, "film_atoms": 12, "film_atoms_near_the_least": 4, "near_means_within_angstrom": 0.35}, "Ag–Pt": {"least_angstrom": 2.64, "mean_angstrom": 3.16, "film_atoms": 12, "film_atoms_near_the_least": 5, "near_means_within_angstrom": 0.35}, "Ag–O": {"least_angstrom": 2.37, "mean_angstrom": 2.78, "film_atoms": 12, "film_atoms_near_the_least": 6, "near_means_within_angstrom": 0.35}}, "in_the_top_angstrom_of_a_cell_of_the_bare_face": "2 O, 1 Co and 1 Pt", "area_angstrom2": 86.5, "film_principal_strains": [0.0273, -0.0244], "angle_as_laid_between_film_shortest_in_plane_bond_and_face_shortest_repeat_degrees": 31.3, "k_mesh": [5, 2, 1], "crystals": ["PtCoO₂ is indexed in R-3m, with a = 2.811 Å, c = 17.763 Å, as DFT relaxed it. It started from the Materials Project's entry mp-19210, which PET-MAD relaxed first."], "structure_relaxed_by_PET_MAD": {"cell_angstrom": [[4.869, 0.0, 0.0], [0.0, 17.763, 0.0], [0.0, 0.0, 27.416]], "elements": ["Co", "Co", "Co", "Pt", "Pt", "Pt", "O", "O", "O", "O", "O", "O", "Co", "Co", "Co", "Pt", "Pt", "Pt", "O", "O", "O", "O", "O", "O", "Co", "Co", "Co", "Pt", "Pt", "Pt", "O", "O", "O", "O", "O", "O", "Co", "Co", "Co", "Pt", "Pt", "Pt", "O", "O", "O", "O", "O", "O", "Co", "Co", "Co", "Pt", "Pt", "Pt", "O", "O", "O", "O", "O", "O", "Co", "Co", "Co", "Pt", "Pt", "Pt", "O", "O", "O", "O", "O", "O", "Ag", "Ag", "Ag", "Ag", "Ag", "Ag", "Ag", "Ag", "Ag", "Ag", "Ag", "Ag", "Ag", "Ag", "Ag", "Ag", "Ag", "Ag", "Ag", "Ag", "Ag", "Ag", "Ag", "Ag", "Ag", "Ag", "Ag", "Ag", "Ag", "Ag", "Ag", "Ag", "Ag", "Ag", "Ag", "Ag", "Ag", "Ag", "Ag", "Ag", "Ag", "Ag", "Ag", "Ag", "Ag", "Ag", "Ag", "Ag"], "positions_angstrom": [[4.06, 2.964, 5.564], [2.437, 8.886, 5.564], [0.813, 14.807, 5.564], [2.437, 0.004, 5.669], [0.814, 5.925, 5.669], [4.06, 11.846, 5.669], [0.752, 3.955, 5.501], [3.998, 9.876, 5.501], [2.375, 15.797, 5.501], [2.497, 1.975, 5.5], [0.874, 7.896, 5.5], [4.12, 13.817, 5.5], [1.624, 2.963, 6.836], [0.001, 8.884, 6.836], [3.247, 14.805, 6.836], [0.002, 0.002, 6.892], [3.248, 5.923, 6.892], [1.625, 11.844, 6.892], [3.232, 3.935, 6.9], [1.609, 9.856, 6.9], [4.855, 15.777, 6.9], [0.016, 1.99, 6.898], [3.262, 7.911, 6.898], [1.639, 13.832, 6.898], [4.058, 2.96, 8.314], [2.435, 8.882, 8.314], [0.812, 14.803, 8.314], [2.435, 0.0, 8.314], [0.812, 5.921, 8.314], [4.058, 11.842, 8.314], [0.812, 3.927, 8.314], [4.058, 9.848, 8.314], [2.435, 15.77, 8.314], [2.435, 1.994, 8.314], [0.812, 7.915, 8.314], [4.058, 13.836, 8.314], [1.621, 2.959, 9.72], [0.0, 8.881, 9.724], [3.247, 14.803, 9.721], [-0.002, -0.001, 9.705], [3.244, 5.921, 9.707], [1.619, 11.842, 9.71], [3.248, 3.918, 9.721], [1.625, 9.839, 9.72], [0.005, 15.76, 9.721], [-0.004, 2.003, 9.719], [3.245, 7.924, 9.718], [1.621, 13.846, 9.721], [4.05, 2.963, 11.173], [2.436, 8.881, 11.168], [0.816, 14.801, 11.175], [2.433, 0.0, 11.12], [0.825, 5.922, 11.113], [4.04, 11.841, 11.108], [0.793, 3.936, 11.132], [4.04, 9.856, 11.139], [2.419, 15.774, 11.14], [2.45, 1.99, 11.134], [0.832, 7.908, 11.14], [4.077, 13.826, 11.128], [1.608, 2.968, 12.527], [0.002, 8.881, 12.548], [3.256, 14.791, 12.526], [-0.003, 0.002, 12.434], [3.276, 5.928, 12.447], [1.584, 11.837, 12.452], [3.212, 3.939, 12.516], [1.591, 9.852, 12.514], [4.828, 15.779, 12.5], [0.038, 1.985, 12.494], [3.284, 7.911, 12.509], [1.652, 13.825, 12.519], [7.302, 5.963, 14.968], [4.949, 4.524, 14.512], [7.354, 8.939, 14.674], [4.921, 7.416, 14.801], [7.405, 11.926, 14.947], [4.912, 10.466, 14.768], [7.323, 14.878, 14.961], [4.891, 13.377, 14.559], [7.326, 17.809, 14.182], [4.892, 16.348, 14.875], [7.362, 20.788, 14.95], [4.912, 19.307, 14.865], [4.193, 5.969, 17.181], [6.594, 4.502, 17.234], [4.161, 8.958, 17.113], [6.605, 7.504, 17.193], [4.206, 11.922, 17.186], [6.612, 10.404, 17.185], [4.197, 14.854, 17.174], [6.598, 13.385, 17.232], [4.15, 17.835, 17.153], [6.605, 16.392, 17.178], [4.197, 20.801, 17.179], [6.615, 19.272, 17.167], [5.865, 5.992, 19.563], [3.43, 4.512, 19.563], [5.865, 8.952, 19.563], [3.43, 7.472, 19.563], [5.865, 11.913, 19.563], [3.43, 10.433, 19.563], [5.865, 14.874, 19.563], [3.43, 13.393, 19.563], [5.865, 17.834, 19.563], [3.43, 16.354, 19.563], [5.865, 20.795, 19.563], [3.43, 19.314, 19.563], [7.488, 5.992, 21.916], [5.053, 4.512, 21.916], [7.488, 8.952, 21.916], [5.053, 7.472, 21.916], [7.488, 11.913, 21.916], [5.053, 10.433, 21.916], [7.488, 14.874, 21.916], [5.053, 13.393, 21.916], [7.488, 17.834, 21.916], [5.053, 16.354, 21.916], [7.488, 20.795, 21.916], [5.053, 19.314, 21.916]]}, "structure_relaxed_by_DFT": {"cell_angstrom": [[4.869, 0.0, 0.0], [0.0, 17.763, 0.0], [0.0, 0.0, 27.416]], "elements": ["Co", "Co", "Co", "Pt", "Pt", "Pt", "O", "O", "O", "O", "O", "O", "Co", "Co", "Co", "Pt", "Pt", "Pt", "O", "O", "O", "O", "O", "O", "Co", "Co", "Co", "Pt", "Pt", "Pt", "O", "O", "O", "O", "O", "O", "Co", "Co", "Co", "Pt", "Pt", "Pt", "O", "O", "O", "O", "O", "O", "Co", "Co", "Co", "Pt", "Pt", "Pt", "O", "O", "O", "O", "O", "O", "Co", "Co", "Co", "Pt", "Pt", "Pt", "O", "O", "O", "O", "O", "O", "Ag", "Ag", "Ag", "Ag", "Ag", "Ag", "Ag", "Ag", "Ag", "Ag", "Ag", "Ag", "Ag", "Ag", "Ag", "Ag", "Ag", "Ag", "Ag", "Ag", "Ag", "Ag", "Ag", "Ag", "Ag", "Ag", "Ag", "Ag", "Ag", "Ag", "Ag", "Ag", "Ag", "Ag", "Ag", "Ag", "Ag", "Ag", "Ag", "Ag", "Ag", "Ag", "Ag", "Ag", "Ag", "Ag", "Ag", "Ag"], "positions_angstrom": [[4.06, 2.964, 5.564], [2.437, 8.886, 5.564], [0.813, 14.807, 5.564], [2.437, 0.004, 5.669], [0.814, 5.925, 5.669], [4.06, 11.846, 5.669], [0.752, 3.955, 5.501], [3.998, 9.876, 5.501], [2.375, 15.797, 5.501], [2.497, 1.975, 5.5], [0.874, 7.896, 5.5], [4.12, 13.817, 5.5], [1.624, 2.963, 6.836], [0.001, 8.884, 6.836], [3.247, 14.805, 6.836], [0.002, 0.002, 6.892], [3.248, 5.923, 6.892], [1.625, 11.844, 6.892], [3.232, 3.935, 6.9], [1.609, 9.856, 6.9], [4.855, 15.777, 6.9], [0.016, 1.99, 6.898], [3.262, 7.911, 6.898], [1.639, 13.832, 6.898], [4.058, 2.96, 8.314], [2.435, 8.882, 8.314], [0.812, 14.803, 8.314], [2.435, 0.0, 8.314], [0.812, 5.921, 8.314], [4.058, 11.842, 8.314], [0.812, 3.927, 8.314], [4.058, 9.848, 8.314], [2.435, 15.77, 8.314], [2.435, 1.994, 8.314], [0.812, 7.915, 8.314], [4.058, 13.836, 8.314], [1.623, 2.962, 9.711], [0.001, 8.882, 9.715], [3.245, 14.802, 9.712], [0.0, -0.0, 9.677], [3.248, 5.922, 9.678], [1.622, 11.842, 9.68], [3.245, 3.928, 9.71], [1.621, 9.847, 9.71], [-0.001, 15.767, 9.709], [-0.001, 1.996, 9.71], [3.249, 7.915, 9.709], [1.623, 13.836, 9.711], [4.056, 2.965, 11.16], [2.437, 8.881, 11.155], [0.809, 14.8, 11.161], [2.434, 0.001, 11.114], [0.827, 5.924, 11.108], [4.042, 11.84, 11.106], [0.806, 3.937, 11.111], [4.048, 9.853, 11.118], [2.423, 15.771, 11.117], [2.443, 1.993, 11.116], [0.824, 7.912, 11.121], [4.06, 13.826, 11.112], [1.617, 2.962, 12.506], [0.003, 8.883, 12.526], [3.246, 14.801, 12.507], [-0.001, 0.001, 12.394], [3.284, 5.923, 12.41], [1.584, 11.84, 12.416], [3.228, 3.929, 12.513], [1.602, 9.846, 12.506], [4.828, 15.772, 12.486], [0.035, 1.992, 12.483], [3.276, 7.918, 12.504], [1.633, 13.836, 12.514], [7.299, 5.953, 14.903], [4.934, 4.51, 14.514], [7.354, 8.95, 14.633], [4.922, 7.401, 14.724], [7.412, 11.951, 14.879], [4.914, 10.492, 14.689], [7.325, 14.922, 14.912], [4.902, 13.406, 14.524], [7.329, 17.826, 14.088], [4.899, 16.361, 14.819], [7.362, 20.755, 14.894], [4.916, 19.307, 14.805], [4.194, 5.97, 17.086], [6.595, 4.504, 17.133], [4.173, 8.96, 17.011], [6.614, 7.504, 17.095], [4.214, 11.918, 17.091], [6.628, 10.409, 17.078], [4.211, 14.843, 17.081], [6.604, 13.382, 17.132], [4.149, 17.839, 17.074], [6.603, 16.394, 17.108], [4.202, 20.805, 17.093], [6.619, 19.266, 17.085], [5.864, 5.99, 19.43], [3.429, 4.51, 19.43], [5.864, 8.95, 19.43], [3.429, 7.47, 19.43], [5.864, 11.911, 19.43], [3.429, 10.431, 19.43], [5.864, 14.872, 19.43], [3.429, 13.391, 19.43], [5.864, 17.832, 19.43], [3.429, 16.352, 19.43], [5.864, 20.793, 19.43], [3.429, 19.312, 19.43], [7.487, 5.99, 21.783], [5.052, 4.51, 21.783], [7.487, 8.95, 21.783], [5.052, 7.47, 21.783], [7.487, 11.911, 21.783], [5.052, 10.431, 21.783], [7.487, 14.872, 21.783], [5.052, 13.391, 21.783], [7.487, 17.832, 21.783], [5.052, 16.352, 21.783], [7.487, 20.793, 21.783], [5.052, 19.312, 21.783]]}, "notes_on_the_results": {"known_limit": "There is no Hubbard U, and no spin unless the metal is a magnet, so the oxide's metal ions at the cut face may be poorly described. "}, "run_times": ["search of a film's placings with PET-MAD (120 atoms): 47 s on 16 vCPUs (AMD EPYC).", "r²SCAN+rVV10 relaxation of a slab, 5 runs (48 to 120 atoms): 47 to 371 s each on 16 vCPUs (AMD EPYC, Intel Xeon)."]}